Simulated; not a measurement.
{"formula": "Sr5Zn5Ga2", "space_group": "C2/m", "property": "electric field gradients and quadrupole couplings", "method": {"name": "r²SCAN", "program": "dft", "known_error": "In our tests on 74 crystals, 83 quadrupole couplings of various elements lay typically 10% from the measured ones, and within 25% four times in five, though small ones can be far off."}, "notes": ["The gradients are for atoms at rest. Vzz is the tensor's principal value of largest size. A coupling is the size of eQVzz/h, for the isotope's tabulated quadrupole moment Q (Stone, IAEA, INDC(NDS)-0833, 2021). A site's number counts its element's sites in the structure's order."], "structure": {"cell": {"a": 16.502, "b": 4.456, "c": 12.479, "beta": 132.06}, "sites": [["Sr", "2a", 0, 0, 0], ["Sr", "4i", 0.1067, 0, 0.4175], ["Sr", "4i", 0.1967, 0, 0.8179], ["Zn", "2d", 0, 0.5, 0.5], ["Zn", "4i", 0.2521, 0, 0.326], ["Zn", "4i", 0.4515, 0, 0.1552], ["Ga", "4i", 0.3461, 0, 0.737]], "relaxed_in": "r²SCAN", "starting_structure": "a calculated one from the Alexandria database"}, "values": {"sites": {"Sr1": {"Vzz_1e21_V_per_m2": 4.54, "asymmetry": 0.14, "isotope": "87Sr", "quadrupole_coupling_size_MHz": 33.5, "highest_NQR_line_MHz": 5.57}, "Sr2": {"Vzz_1e21_V_per_m2": 3.04, "asymmetry": 0.27, "isotope": "87Sr", "quadrupole_coupling_size_MHz": 22.4, "highest_NQR_line_MHz": 3.72}, "Sr3": {"Vzz_1e21_V_per_m2": -4.63, "asymmetry": 0.45, "isotope": "87Sr", "quadrupole_coupling_size_MHz": 34.1, "highest_NQR_line_MHz": 5.6}, "Zn1": {"Vzz_1e21_V_per_m2": -3.11, "asymmetry": 0.49, "isotope": "67Zn", "quadrupole_coupling_size_MHz": 9.18, "highest_NQR_line_MHz": 2.64}, "Zn2": {"Vzz_1e21_V_per_m2": -8.99, "asymmetry": 0.76, "isotope": "67Zn", "quadrupole_coupling_size_MHz": 26.5, "highest_NQR_line_MHz": 7.3}, "Zn3": {"Vzz_1e21_V_per_m2": -6.45, "asymmetry": 0.32, "isotope": "67Zn", "quadrupole_coupling_size_MHz": 19.0, "highest_NQR_line_MHz": 5.6}, "Ga": {"Vzz_1e21_V_per_m2": 6.23, "asymmetry": 0.49, "Vzz_axis": "at 89° to its shortest bond (to Zn)", "isotope": "69Ga", "quadrupole_coupling_size_MHz": 25.8, "highest_NQR_line_MHz": 13.4}}}, "ground_state": {"method": "r²SCAN", "program": "dft", "energy_above_hull_meV_per_atom": 78, "magnetic_order": "none"}, "notes_on_the_results": {"notes": ["By Löwdin's projections, Ga's p orbital along the axis of Vzz holds 0.94 electrons, and the two across it 1.05 each on average. These counts move charge from anions to cations, so they compare only between sites with like neighbours, and to about 0.03 electron. In our tests an imbalance of under 0.2 electron followed the gradient poorly.", "At Sr1, Sr2, Sr3, Zn1, Zn2 and Zn3, a coarser mesh of k-points may change the gradient by up to a quarter, or by 0.04 × 10²¹ V/m² where it is small."]}, "run_times": {"this_property": ["r²SCAN single point with electric field gradients, 2 runs (12 atoms): 15 s (300 k-points) and 32 s (648 k-points) on 16 vCPUs (AMD EPYC).", "r²SCAN single point (12 atoms, 300 k-points): 17 s on 16 vCPUs (AMD EPYC).", "Together these used 17 vCPU-minutes."]}}